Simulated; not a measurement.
{"formula": "TlUSeS2", "space_group": "Pmmn", "property": "band gap", "method": {"name": "HSE06, without phonons or spin–orbit coupling", "program": "dft", "known_error": "We have no test on such magnets, and in our tests on four magnetic dioxides of actinides HSE06 missed the measured gap by 0.3 eV on average."}, "notes": ["Spin–orbit coupling, which is left out, may narrow or close this gap.", "In our tests on 202 insulators with thallium, it took 0.15 eV off the gap in the median, and up to 1.0.", "HSE06 with spin–orbit coupling isn't set up here for magnets.", "Coordinates of k are in the reciprocal axes of the conventional cell.", "The remaining notes are on the crystal's structure and ground state.", "A partly filled 5f shell has several states in r²SCAN, and a calculation can end in one that is up to 0.1 eV per atom above the lowest, with another gap and another ranking of the magnetic orders.", "The ground state's moments on uranium are the spins alone, without the orbital moments that spin–orbit coupling brings. The real moments on uranium, and their order, may be quite different, or they may vanish.", "r²SCAN puts the filled 5f levels of uranium too high and the empty ones too low, so the real gap may be much wider than r²SCAN's.", "r²SCAN+rVV10 can choose the wrong magnetic order, or give one to a crystal that really has none."], "caution": "The crystal's structure or ground state is in some doubt; see the notes after the results.", "structure": {"origin_choice": 2, "cell": {"a": 4.192, "b": 6.592, "c": 9.479}, "sites": [["Tl", "2a", 0.25, 0.25, 0.1202], ["U", "2b", 0.25, 0.75, 0.395], ["Se", "2b", 0.25, 0.75, 0.1139], ["S", "4e", 0.25, 0.5027, 0.6338]], "relaxed_in": "r²SCAN+rVV10", "starting_structure": "a calculated one from the Alexandria database"}, "values": {"band_gap_eV": 0.53, "gap_type": "direct", "valence_top_at": "zone-boundary point k = (0.5, 0.5, 0)", "conduction_bottom_at": "zone-boundary point k = (0.5, 0.5, 0)", "least_direct_gap_eV": 0.53, "band_gap_with_spin_orbit_eV": null}, "ground_state": {"method": "r²SCAN+rVV10", "program": "dft", "energy_above_hull_meV_per_atom": 54, "band_gap_eV": 0.1, "band_gap_with_spin_orbit_eV": 0.0, "magnetic_order": "ferromagnetic", "kind_of_order_is_decided_in_this_method": false}, "notes_on_the_results": {"notes": ["Both edges belong to the majority spin.", "The remaining notes are on the crystal's structure and ground state.", "The crystal's relaxation moved far from the starting structure.", "The crystal's relaxation began in space group P2_1/m with 10 atoms in the primitive cell, and ended within 0.03 Å of the higher symmetry of space group Pmmn.", "The crystal's strongest bonds, judged by their lengths, formed layers before its relaxation, and now form a three-dimensional network.", "The magnetic order is undecided, since the lowest states are too close to rank with confidence."]}, "run_times": {"this_property": ["HSE06 single point with band energies, 3 runs (10 atoms, 32 k-points, spin-polarised): from 7.8 min to 9.8 min (both of those: bands at 12 k-points) on 16 vCPUs (Intel Xeon), summing to 25 min.", "PBEsol+U single point, 2 runs (10 atoms, 12 k-points, spin-polarised): 18 to 49 s each on 4 vCPUs (Intel Xeon).", "PBEsol+U search for the lowest filling of the orbitals (10 atoms, 12 k-points, spin-polarised, light settings): 24 s on 4 vCPUs (Intel Xeon).", "Together these used 6.9 vCPU-hours."]}}